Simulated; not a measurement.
{"formula": "CaCo2PtSi2", "space_group": "Imma", "property": "orbital make-up of the electronic states", "method": {"name": "r²SCAN, with Löwdin's projections of the states", "program": "our DFT code", "known_error": "In our tests on 61 crystals, our DFT code and VASP agreed within 0.05 eV on a centre and 1 point on a share nine times in ten, but another choice of orbitals often changes a share by 10 to 60% of itself, and typically moves a centre by 0.1 eV, or by 0.3 for an early metal's d and 0.7 for a metal's p."}, "notes": ["Our DFT code projects the states on free atoms' orbitals, made orthogonal by Löwdin's method, and our own script averages over energy, so counts and shares are approximate.", "A shell's centre is the mean energy of the middle 80% of its filled states, over all its element's atoms, and its marks are the means around their 10% and 90% points. Its count includes its share of the bonds, so a formally empty shell has one too.", "Energies are from the Fermi level, and states are counted down to −12 eV, or −17 for Si 3p. A shell may have gaps between its marks, so its centre is a mean and needn't be a level. Weight in a distant band can pull a mark far out, and the centre too.", "Densities of states are of both spins, and are converged to about 5%, except beside narrow peaks and in dips. Those at the Fermi level are averaged over about 0.1 eV, so beside a steep edge they take in its tail.", "The rest of the states lies in shells that aren't named, such as most elements' outer s, or in no orbital, as between the atoms. Most metals' empty p shells aren't projected on, so their neighbours' counts and shares take in part of that weight.", "The empty d shell of Ca is projected on for the shares, and not for the counts.", "The d shell of Ca is wide enough to take in part of the neighbours' states, so its weight at the Fermi level can be too high.", "These states are calculated without spin–orbit coupling, which would split Pt 5d.", "The remaining notes are on the crystal's structure and ground state.", "r²SCAN puts the magnetic metals Cr, Fe and Co too low in energy beside many of their compounds, so one that has been made can seem unstable, most of all where that element is among its competing phases."], "values": {"filled_shells": {"Co 3d": {"electrons_per_atom": 8.1, "centre_eV": -1.77, "lower_mark_eV": -4.0, "upper_mark_eV": -0.7}, "Pt 5d": {"electrons_per_atom": 9.1, "centre_eV": -4.22, "lower_mark_eV": -6.3, "upper_mark_eV": -2.0}, "Si 3p": {"electrons_per_atom": 3.1, "centre_eV": -4.4, "lower_mark_eV": -7.6, "upper_mark_eV": -1.5}}, "states_at_the_fermi_level_per_eV_per_atom": 0.17, "mean_states_per_eV_per_atom_in_ranges_from_the_fermi_level": {"−1.5 to 0 eV": 1.04, "−0.3 to 0 eV": 0.24, "0 to 0.3 eV": 0.19, "0 to 1.5 eV": 0.42}, "shares_at_the_fermi_level_percent": {"Co 3d": 46, "Si 3p": 13, "Ca 3d": 10, "Pt 5d": 8, "the rest": 24}, "states_at_the_fermi_level_per_eV_per_atom_of_its_element": {"Ca 3d": 0.11, "Co 3d": 0.23, "Pt 5d": 0.079, "Si 3p": 0.064}}, "structure": {"cell": {"a": 6.862, "b": 9.493, "c": 5.313}, "sites": [["Ca", "4e", 0, 0.25, 0.7252], ["Co", "8f", 0.2818, 0, 0], ["Pt", "4c", 0.25, 0.25, 0.25], ["Si", "8h", 0, 0.0632, 0.2013]], "relaxed_in": "r²SCAN", "starting_structure": "a calculated one, made by putting other elements into a structure from the Materials Project or the Crystallography Open Database and relaxing it with the learned potential PET-OMat"}, "ground_state": {"method": "r²SCAN", "program": "our DFT code", "energy_above_hull_meV_per_atom": 23, "magnetic_order": "none"}, "notes_on_the_results": {"notes": ["Within 1.5 eV of the Fermi level the density of states, per eV and atom and averaged over about 0.1 eV, is highest (1.82) at the lower end of that range. Within 1.5 eV of the Fermi level it is lowest (0.17) at +0.05 eV."]}, "run_times": {"this_property": ["Our DFT code, r²SCAN single point with density of states, 2 runs (12 atoms, 9×9×9 k-mesh, 16×16×16 k-mesh for the density of states): 48 to 64 s each on 16 vCPUs (AMD EPYC).", "Of these, the runs added for the analysis of the shells (methods run: r²SCAN) used 13 vCPU-minutes.", "Of these, the runs added for the analysis of the Fermi level (methods run: r²SCAN) used 17 vCPU-minutes.", "A calculation may also rest on runs that weren't added for it."]}}